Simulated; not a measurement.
{"formula": "Y3SbSe2", "space_group": "P-3m1", "property": "Mössbauer parameters", "of": {"nucleus": "121Sb"}, "method": {"name": "r²SCAN+rVV10", "program": "dft", "known_error": "In our tests its isomer shifts missed 16 measured ones by 0.5 mm/s on average, and its quadrupole couplings missed 83 measured ones of various elements, three of them Sb's, by 10% in the median."}, "notes": ["The parameters are for atoms at rest. Velocities are for the γ ray of 37.13 keV. The coupling is eQVzz, for the ground level's tabulated quadrupole moment Q of −543 mb (Stone, IAEA, INDC(NDS)-0833, 2021).", "The isomer shift is against InSb, from the density at the nucleus by a straight line that is fitted to the measured shifts of 16 sites. In our tests that line put InSb itself at +0.47 mm/s, and not at zero. How well it ranks similar crystals hasn't been tested.", "Spin–orbit coupling is left out, which can move the gradients at and beside Sb. In our tests it moved some heavy elements' by next to nothing, and Bi's in Bi₂Se₃ by over half."], "caution": "Some of these results are doubtful; see the notes after them.", "values": {"sites": {"Sb": {"isomer_shift_mm_per_s": 1.66, "quadrupole_coupling_mm_per_s": -1.07, "Vzz_1e21_V_per_m2": 2.44, "asymmetry": 0, "Vzz_axis": "along c"}}}, "structure": {"cell": {"a": 4.176, "c": 10.143}, "sites": [["Y", "1a", 0, 0, 0], ["Y", "2d", "1/3", "2/3", 0.3203], ["Sb", "1b", 0, 0, 0.5], ["Se", "2d", "1/3", "2/3", 0.8411]], "relaxed_in": "r²SCAN+rVV10", "starting_structure": "a calculated one from the Open Quantum Materials Database"}, "ground_state": {"method": "r²SCAN+rVV10", "program": "dft", "energy_above_hull_meV_per_atom": 11, "magnetic_order": "none"}, "notes_on_the_results": {"notes": ["At Sb, a coarser mesh of k-points changes the quadrupole coupling by 0.07 mm/s.", "By Löwdin's projections, Sb's valence shell holds 1.49 s and 3.99 p electrons, of which the p orbital along the axis of Vzz holds 1.34 electrons, and the two across it 1.33 each on average. These counts move charge from anions to cations, so they compare only between sites with like neighbours, and to about 0.03 electron. In our tests an imbalance of under 0.2 electron followed the gradient poorly. In a few test crystals an s electron was worth about −19 mm/s of shift, and a p electron +1."]}, "run_times": {"this_property": ["r²SCAN+rVV10 single point with electric field gradients (6 atoms, 3,087 k-points): 14 s on 16 vCPUs (AMD EPYC).", "r²SCAN+rVV10 single point with electric field gradients (6 atoms, 1,125 k-points): 20 s on 4 vCPUs (AMD EPYC).", "r²SCAN+rVV10 single point (6 atoms, 576 k-points): 17 s on 4 vCPUs (AMD EPYC).", "Together these used 6.2 vCPU-minutes."]}}